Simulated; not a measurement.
{"formula": "AgZnGaTe3", "space_group": "Cm", "property": "point defect", "of": {"defect": "N on Te's site", "site": ["Te", "2a", 0.8269, 0, 0.0819]}, "method": {"name": "DD-RSH-CAM supercell at one k-point, with the atoms held where r²SCAN+rVV10 left them after a search in PBEsol, and corrected for its size", "program": "VASP 6.6.1, with our DFT code for the band gap and the permittivities, and pydefect 0.10.1 for the correction", "known_error": "Four deep acceptors' levels were 0.4 to 1.2 eV deeper than measured."}, "notes": ["Those differ slightly, which adds to the error of any difference between the runs, and can by itself fail a check.", "Only the nearest neighbours are listed, so longer bonds may be left out.", "A shallow level's depth isn't the hybrid's own, since the model takes its mass and permittivity from the study in r²SCAN.", "The remaining notes are on the crystal's structure and ground state.", "r²SCAN+rVV10 puts Cu's and Ag's filled d levels too high, so such a compound's gap is typically 0.6 to 1.1 eV too narrow, and can close.", "With spin–orbit coupling a gap in r²SCAN+rVV10 is usually too narrow, so it needn't be nearer the real one than the gap without."], "caution": "Some of these results are doubtful; see the notes after them.", "structure": {"cell": {"a": 14.475, "b": 4.325, "c": 6.264, "beta": 115.54}, "sites": [["Ag", "2a", 0, 0, 0], ["Zn", "2a", 0.3327, 0, 0.3272], ["Ga", "2a", 0.6645, 0, 0.6748], ["Te", "2a", 0.1719, 0, 0.4286], ["Te", "2a", 0.4971, 0, 0.7254], ["Te", "2a", 0.8269, 0, 0.0819]], "relaxed_in": "r²SCAN+rVV10", "starting_structure": "a calculated one, made by putting other elements into a structure from the Materials Project or the Crystallography Open Database and relaxing it with the learned potential PET-OMat"}, "values": {"host_band_gap_eV": 1.25, "stable_charges": [0, -1], "transition_levels": [{"charges": "0/-1", "above_valence_band_eV": 0.03, "below_conduction_band_eV": 1.21, "kind": "shallow acceptor"}]}, "ground_state": {"method": "r²SCAN+rVV10", "program": "our DFT code", "energy_above_hull_meV_per_atom": 17, "magnetic_order": "none"}, "notes_on_the_results": {"notes": ["Charges from +1 to −1 were calculated, in a supercell of 48 atoms whose images lie 10.7 Å apart. There, at one mean-value k-point, away from Γ, VASP relaxed twelve defect structures with PBEsol, and then, with r²SCAN+rVV10, the best at each charge that the defect held. A relaxation stops, often at its first step in the second functional, once it is predicted to gain under 4 meV more in the first or 8 meV in the second, and that gain is counted. One that runs out of steps may have up to 50 meV left. The size correction (after Kumagai and Oba) uses a static permittivity of 10.5 to 11.2 by axis, from our DFT code's perturbation theory with r²SCAN. That functional gives this crystal a direct gap of only 0.53 eV, so the permittivity is a rough one, from a coarse k-mesh that avoids the points of high symmetry. Of three sites it is on the one that is lowest at a charge of −1, by 0.04 and 0.30 eV in PBEsol. Its other charges were started only there, and on another site its levels may differ.", "VASP then ran DD-RSH-CAM on two of the defect's structures and on the perfect cell, with the atoms held. Those are the states that were stable in r²SCAN or might become so, and the hybrid hasn't tested any other charge. The valence-band top is the perfect cell's highest level, moved by r²SCAN's step from its k-point to the true top, and the gap of 1.2 eV is DD-RSH-CAM's by our DFT code. These values leave out spin–orbit coupling, which narrows the ground state's gap by 0.11 eV. DD-RSH-CAM's share of exact exchange falls from 100% at short range to 11% at long range, which is the inverse of the crystal's electronic permittivity, and is half way between at 0.4 Å.", "As the Fermi level rises through the gap, the defect's charge goes from 0 to −1. (0/−1) is shallow: no deeper state of its hole was found, and a hydrogen-like model with a calculated band mass of 0.29 free-electron masses binds it by roughly 0.033 eV. No positive state was found to be stable in the gap.", "Counting from the valence-band top, the study from r²SCAN+rVV10's energies, in HSE06's gap of 1.0 eV, has (0/−1) shallow, about 0.033 eV from the valence-band top by a hydrogen-like model.", "At a charge of −1, it has 1 Ga at 1.92 Å, 2 Zn at 1.96 Å and 1 Ag at 2.27 Å, where Te had 1 Ga at 2.62 Å, 2 Zn at 2.63 Å and 1 Ag at 2.77 Å.", "In DD-RSH-CAM some of the charge is in a band at a charge of 0, so that state is left out.", "At a charge of −1, DD-RSH-CAM leaves a force of 0.8 eV/Å, net of any in the perfect cell, on an atom, so that state might gain up to some tenths of an eV by relaxing.", "These further numbers aren't settled. A state at a charge of 0 isn't counted, since some of the charge is in a band. If it is counted, then by DD-RSH-CAM's own states, at 0 and −1, (0/−1) lies 0.10 eV inside the valence band. The energy of so spread a hole depends on the cell. At its one k-point, the perfect crystal's highest filled level lies 0.44 eV below the valence-band top, and the hole gains up to 0.17 eV by exchange with itself."]}, "run_times": {"this_property": ["Our DFT code, r²SCAN DFPT permittivity and Born charges with their ground state (6 atoms, 192 k-points, further k-points of its own for the field's response): 87 s on 16 vCPUs (Intel Xeon).", "Our DFT code, RPA@r²SCAN dielectric matrix at one q-point with its ground state (6 atoms, 4 k-points, 738 empty bands, 150 eV screening cutoff): 9 s on 16 vCPUs (AMD EPYC).", "Our DFT code, DD-RSH-CAM single point (6 atoms, 100 k-points): 1.8 min on 16 vCPUs (AMD EPYC).", "Our DFT code, DD-RSH-CAM's screened stand-in single point with band energies (6 atoms, 100 k-points, bands at 3 k-points): 2.4 min on 16 vCPUs (AMD EPYC).", "Our DFT code, r²SCAN single point, 2 runs (6 atoms): 7 s (48 k-points) and 25 s (192 k-points) on 4 vCPUs (Intel Xeon).", "Our DFT code, r²SCAN single point with band energies, 3 runs (6 atoms, 135 k-points): from 12 s (bands at 4 k-points) to 43 s (bands at 204 k-points) on 4 vCPUs (Intel Xeon 6975P-C), summing to 71 s.", "Our DFT code, HSE06 single point with band energies (6 atoms, 100 k-points, bands at 3 k-points): 87 s on 16 vCPUs (AMD EPYC).", "Our DFT code, HSE06 single point (6 atoms, 100 k-points): 37 s on 16 vCPUs (AMD EPYC 9R45).", "Our DFT code, r²SCAN DFPT permittivity and Born charges with their ground state (6 atoms, 48 k-points): 2.8 min on 4 vCPUs (AMD EPYC 9R45).", "Our DFT code, r²SCAN DFPT Γ-point phonons with their ground state (6 atoms, 48 k-points): 9.1 min on 4 vCPUs (AMD EPYC 9R45).", "pydefect, finite-size charge corrections, 12 runs: 2 to 4 s each on 4 vCPUs (AMD EPYC), summing to 29 s.", "Its runs, timed or not, include those on the perfect crystal, and the semilocal search for the defect's structures."]}}